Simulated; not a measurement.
{"subject": "Diffusion of one In adatom on monolayer MoTe₂", "series": ["Adatoms on monolayer MoTe₂, in which the adatom changes", "In adatoms on free-standing monolayers, in which the monolayer changes"], "substrate": "The cell has Mo₁₆Te₃₂ and one adatom, in 14.16 × 14.16 Å at 60°, and is 19.1 Å high. The sheet is free-standing, with no atom held, and its unstrained r²SCAN+rVV10 lattice constant is 3.540 Å. The clean slab was relaxed in each semilocal method, also from one random shake, which found nothing lower by over 0.02 eV.", "method": {"r²SCAN+rVV10": "Plane-wave PAW in the DFT code, with a cutoff of 450 eV (the middle of a smooth one), 2 × 2 k-points centred on Γ, Gaussian smearing of 0.01 eV extrapolated to zero, and a dipole correction. Spin is collinear, with a free moment. Each site and saddle is converged to 0.03 eV/Å on DFT's own forces, and each saddle's DFT curvature along its path is negative or nearly zero, unless a doubt says otherwise. Forces had an SCF tolerance of 1e-6 eV an atom, which is looser than the default. Each energy had the default, and the program's search for lower electronic states.", "rev-vdW-DF2": "Converged in the same way at its own lattice constant (-0.0%), with a cutoff of 420 eV. r²SCAN+rVV10's points didn't give its barriers, so it had a search of its own, from those paths.", "PBEsol": "Converged in the same way at its own lattice constant (-1.4%), with a cutoff of 420 eV. Its points began at r²SCAN+rVV10's, and it had no search of its own for other sites or paths.", "HSE06+D3(BJ)": "Single points on r²SCAN+rVV10's structures, at 420 eV, with the search for lower electronic states. D3 has its published weights, under which its coefficients can jump along a path, so the barriers are HSE06's without it. Only each route's highest saddle was repeated.", "search": "The learned potential PET-MAD-S v1.6.0, corrected to this case's 56 r²SCAN+rVV10 points, proposed the structures. From 8 unlike places it found 2 sites and traced 1 path between sites. Exchange with the surface's atoms isn't covered. Every energy here is DFT's, but which sites a saddle joins, and the stability of each point in other directions, rest on that corrected potential.", "left_out": "The energies have no zero-point or thermal part, and no spin–orbit coupling. The cell is neutral, and the surface has no defects but those named."}, "known_errors": ["Against 87 measured barriers on flat faces, mostly of metals, r²SCAN+rVV10's median error is 26% (0.08 eV), more often too high than too low, which misses our mark of 20%. Between cases that share an adatom or a substrate and differ by over 0.1 eV, it has the right order in 169 of 186 pairs, with a mean error of 47% of the mean difference. The measurements have errors too, and those of different laboratories sometimes differ severalfold. Only 9 of them aren't on metals (Ge(001), Si(001), TiO2(110), graphene), and there the median error is 31% (0.09 eV), or 26% in PBEsol.", "Against 26 measured adsorption energies of metal atoms, nearly all on metals, r²SCAN+rVV10's median error is 26% (0.53 eV; always guessing the measured median gives 15%), and it binds too strongly in 21. That misses our mark of 10%.", "A harder search from other starts, begun on another potential, was made for 10 random cases of this sort. It changed 1 of 8 barriers by over 0.03 eV (+0.03 eV), and 1 more had a value in only one of the searches. Rearranged structures are only met by chance, and it met one over 0.1 eV below the usual search's lowest in none of those cases. In one its lowest site was 0.4 eV (15%) higher.", "In 5 random cases on sheets, a wider cell changed barriers by a mean of 0.01 eV (2% of their mean size) and at most 0.02 eV, and adsorption energies by a mean of 0.03 eV (1% of their mean size) and at most 0.08 eV. In 1 case the larger cell gave no barrier."], "meanings": "An adsorption energy is from the clean slab and the free atom, and is negative where the atom binds. A barrier for hopping is the highest saddle on the lowest route that was found from the adatom's lowest site to a copy of it, less that site's energy. A structure counts as rearranged, and not as a site, if an atom of the slab has left its place, or if the adatom lies over 2 Å below where it would touch the slab from above (by covalent radii).", "doubts": ["Some of these results are doubtful; see the notes after them."], "energies_eV": {"barrier for hopping, in the easiest direction": {"r²SCAN+rVV10": 0.149, "rev-vdW-DF2": 0.086, "PBEsol": 0.12, "HSE06": 0.144}, "adsorption energy": {"r²SCAN+rVV10": -1.314, "rev-vdW-DF2": -1.183, "PBEsol": -1.286, "HSE06+D3(BJ)": -1.746}}, "agreement_between_methods": ["The barrier for hopping spans 0.063 eV among these 4 methods, or 51% of their mean size.", "The adsorption energy spans 0.563 eV among these 4 methods, or 41% of their mean size.", "They agree on the sign of each energy that more than one of them gives."], "rates_per_second": {"about": "At 25, 100, 250 and 400 °C, for crossing one copy of that saddle from the site that its barrier counts from, by transition-state theory with no tunnelling or recrossing. Every method takes r²SCAN+rVV10's prefactors, which treat the adatom alone, on a held slab, as a quantum harmonic oscillator. The prefactors haven't been checked against measurements, and an error of 0.1 eV in a barrier changes a rate 49-fold at 25 °C and 5.6-fold at 400 °C.", "hopping, in the easiest direction": {"prefactor": "1.6e12, 1.6e12, 1.6e12, 1.6e12 (from vibrations of 1.4, 1.6 and 2.6 THz at the site, and 1.4 and 2.6 THz across the saddle)", "note": "The barrier is under 3 kT from 100 °C in rev-vdW-DF2, and from 250 °C in PBEsol, and from 400 °C in r²SCAN+rVV10 and HSE06. The motion is then no longer by separate hops, and the rate is only a scale.", "r²SCAN+rVV10": "4.8e9, 1.6e10, 5.9e10, 1.2e11", "rev-vdW-DF2": "5.6e10, 1.1e11, 2.4e11, 3.6e11", "PBEsol": "1.5e10, 3.8e10, 1.1e11, 2.0e11", "HSE06": "5.9e9, 1.8e10, 6.5e10, 1.3e11", "fastest_over_slowest": "12, 7.1, 4, 3"}}, "routes_in_r²SCAN+rVV10": {"barrier for hopping, in the easiest direction": "Routes of this height span the whole plane. On the corrected potential one of them has 1 move, of 3.5 Å, and advances by (1.8, 3.1) Å."}, "sites_and_saddles_in_r²SCAN+rVV10": {"lowest site": {"place": "the site above Mo", "nearest_neighbours_A": "1 Te at 3.12, 1 Te at 3.13, 1 Te at 3.21", "height_over_the_clean_slab's_outermost_atom_A": 2.33, "most_displaced_atom_of_the_slab": "Mo, by 0.19 Å", "adatom's_Bader_charge_e": 0.54, "adatom's_Hirshfeld_moment_muB": 0.03, "cell's_moment_muB": 1.0, "highest_filled_and_lowest_empty_level_at_the_sampled_k_points_from_the_vacuum_eV": {"r²SCAN+rVV10": [-3.82, -3.43], "HSE06+D3(BJ)": [-4.12, -3.2]}, "atoms_around_the_adatom_A": "In 0.00 0.00 0.00; Te 0.07 -1.98 -2.41; Te -1.69 1.07 -2.40; Te 1.96 1.15 -2.27; Mo 0.26 0.17 -4.11; Te -3.48 -2.00 -2.31"}, "saddle of the hop": {"energy_over_the_lowest_site_eV": 0.149, "place": "0.5 Å from a hexagon's centre", "nearest_neighbours_A": "1 Te at 3.10, 1 Te at 3.15, 1 Te at 3.52", "height_over_the_clean_slab's_outermost_atom_A": 2.45, "most_displaced_atom_of_the_slab": "Mo, by 0.17 Å", "adatom's_Bader_charge_e": 0.55, "adatom's_Hirshfeld_moment_muB": 0.05, "cell's_moment_muB": 1.0, "highest_filled_and_lowest_empty_level_at_the_sampled_k_points_from_the_vacuum_eV": {"r²SCAN+rVV10": [-3.78, -3.46], "HSE06+D3(BJ)": [-4.05, -3.23]}, "adatom's_rough_share_of_the_motion_along_the_path": 0.92, "atoms_around_the_adatom_A": "In 0.00 0.00 0.00; Te -1.69 -0.53 -2.55; Te 1.82 -0.53 -2.52; Te 0.06 2.54 -2.43; Te 0.06 -3.67 -2.38; Mo 0.08 -1.74 -4.25"}}, "in_the_other_searches": {"rev-vdW-DF2": {"lowest site": {"place": "the site above Mo", "nearest_neighbours_A": "2 Te at 3.21, 1 Te at 3.23", "size_of_the_adatom's_moment_muB": 0.08}, "saddle of the easiest hop": {"place": "a hexagon's centre", "nearest_neighbours_A": "1 Te at 3.24, 1 Te at 3.33, 1 Te at 3.34", "size_of_the_adatom's_moment_muB": 0.19}}}, "clean_surface": {"band_edges_on_a_Γ_centred_3x3_mesh_from_the_vacuum_eV": {"r²SCAN+rVV10": [-5.07, -3.9], "HSE06+D3(BJ)": [-5.21, -3.7]}, "the_same_at_the_k_points_of_the_adatom's_runs,_which_can_miss_the_edges": {"r²SCAN+rVV10": [-5.17, -3.78], "HSE06+D3(BJ)": [-5.31, -3.57]}}, "free_atom": {"moment_muB": {"r²SCAN+rVV10": 1.0, "rev-vdW-DF2": 1.0, "PBEsol": 1.0, "HSE06+D3(BJ)": 1.0}}, "notes_on_the_results": {"doubts": ["For the saddle of the hop, the program warned in rev-vdW-DF2 that it couldn't confirm the electronic state as the lowest.", "For the saddle of the hop, the program warned in PBEsol that it couldn't confirm the electronic state as the lowest.", "For the lowest site, the program warned in HSE06+D3(BJ) that D3's coefficients switch near this geometry, which affects the adsorption energy."]}, "run_times": ["r²SCAN+rVV10 scan of a sheet's lattice constant in the DFT code (3 atoms): 17 s on 8 vCPUs (AMD EPYC).", "r²SCAN+rVV10 relaxation of a clean slab (48 atoms): 219 s on 16 vCPUs (AMD EPYC).", "search for sites and paths on the learned potential PET-MAD-S v1.6.0 (49 atoms): 88 s on 8 vCPUs (AMD EPYC).", "r²SCAN+rVV10 single points that steer the search in the DFT code, 5 runs (49 atoms): 12 to 14 s each on one H100.", "search for sites and paths on the learned potential PET-MAD-S v1.6.0, corrected to the DFT points so far, 7 runs (49 atoms): 93 to 300 s each on 8 vCPUs (AMD EPYC, Intel Xeon).", "r²SCAN+rVV10 points that settle a minimum, and its search for lower states, in the DFT code (49 atoms): 73 s on one H100.", "r²SCAN+rVV10 points that settle a saddle, and its search for lower states, in the DFT code, 3 runs (49 atoms): 112 to 169 s each on one H100.", "r²SCAN+rVV10 single point of a clean slab, with the search for lower states, in the DFT code (48 atoms): 441 s on 16 vCPUs (Intel Xeon).", "r²SCAN+rVV10 states of a free atom in the DFT code (1 atoms): 169 s on 8 vCPUs (AMD EPYC).", "r²SCAN+rVV10 single point of a clean slab, for its band edges, in the DFT code (48 atoms): 10 s on 32 vCPUs (Intel Xeon).", "r²SCAN+rVV10 single points for the adatom's vibrations in the DFT code, 2 runs (49 atoms): 26 to 35 s each on one H100.", "rev-vdW-DF2 scan of a sheet's lattice constant in the DFT code (3 atoms): 22 s on 8 vCPUs (AMD EPYC).", "rev-vdW-DF2 relaxation of a clean slab, 2 runs (48 atoms): 20 to 241 s each on 16 vCPUs (Intel Xeon 6975P-C, Intel Xeon Platinum 8488C).", "rev-vdW-DF2 single point of a clean slab, with the search for lower states, in the DFT code (48 atoms): 79 s on 16 vCPUs (AMD EPYC).", "rev-vdW-DF2 states of a free atom in the DFT code (1 atoms): 131 s on 8 vCPUs (AMD EPYC).", "rev-vdW-DF2 points that settle a minimum, and its search for lower states, in the DFT code (49 atoms): 34 s on one H100.", "rev-vdW-DF2 points that settle a saddle, and its search for lower states, in the DFT code (49 atoms): 76 s on one H100.", "rev-vdW-DF2 single points that steer the search in the DFT code, 3 runs (49 atoms): 12 to 16 s each on one H100.", "PBEsol scan of a sheet's lattice constant in the DFT code (3 atoms): 17 s on 8 vCPUs (AMD EPYC).", "PBEsol relaxation of a clean slab, 2 runs (48 atoms): 15 to 191 s each on 16 vCPUs (AMD EPYC, Intel Xeon).", "PBEsol single point of a clean slab, with the search for lower states, in the DFT code (48 atoms): 82 s on 16 vCPUs (Intel Xeon).", "PBEsol states of a free atom in the DFT code (1 atoms): 49 s on 8 vCPUs (AMD EPYC).", "PBEsol points that settle a minimum, and its search for lower states, in the DFT code (49 atoms): 70 s on one H100.", "PBEsol points that settle a saddle, and its search for lower states, in the DFT code (49 atoms): 90 s on one H100.", "HSE06+D3(BJ) single point of a clean slab, with the search for lower states, in the DFT code (48 atoms): 46 s on one H100.", "HSE06+D3(BJ) states of a free atom in the DFT code (1 atoms): 73 s on 8 vCPUs (AMD EPYC).", "HSE06+D3(BJ) single point of a clean slab, for its band edges, in the DFT code (48 atoms): 9 s on one H100.", "HSE06+D3(BJ) single points, with the search for lower states, in the DFT code (49 atoms): 130 s on one H100."]}